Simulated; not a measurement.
{"film": "amorphous Ga–Zn oxide (Ga:Zn = 1:5)", "defect": "one added H", "method": "Plane-wave PAW DFT in VASP 6.6.1, with the potentials In_d, Ga_d_GW, Zn, O and H, at 450 eV, in a periodic amorphous cell of about 72 metal atoms, made self-consistent at the one k-point (¼, ¼, ¼). Each run begins with a rough one in PBEsol, which in a charged cell gives a BRMIX warning, as it starts from neutral atoms. Every run is a single point at a structure that r²SCAN relaxed in our DFT code, in a cell that a learned potential had quenched. A defect's structure is a minimum from a search about one site. It needn't be the lowest there, nor its charge the stable one. The cell has one defect for about 100 O, and a uniform background cancels any charge. Its O are matched to the perfect film's by the least movement, which also names any vacant site, and a distance from the defect is from the nearest of that site and its H. r²SCAN and LAK are meta-GGAs, and HSE06 is a screened hybrid. A shift is a core electron's binding energy, as XPS sees it, less its element's mean in the perfect cell. An initial-state shift has no hole, and is that of the depth of r²SCAN's 1s level, for the metals too. A shift with the hole comes from the cost in total energy of taking an electron from one atom's O 1s, In 3d, Ga 2p or Zn 2p shell and out of the cell, while the valence electrons relax, without spin, and the atoms and the other core electrons are held. That cost less the 1s level's depth is set against its mean over eight O, or two atoms of that metal, drawn at random from the perfect cell, and the difference is added to the initial-state shift. A defect's cell is aligned with the perfect one on the levels of the half of the atoms that lie furthest from the defect. The atoms described are any hydroxyl's O, the nearest metal to any H on metal and, where electrons are trapped, the nearby metal or pair of metals whose spheres gain most s electrons in r²SCAN. Beside an H, those must also match the metals that hold the electrons in our DFT code. If that leaves no O or no metal, the most changed one is added, which is that within 4 Å whose 1s level the defect moves most, up or down. In, Ga and Zn count as bonded to O within 2.65, 2.35 and 2.5 Å, and to H within 2.45, 2.2 and 2.25, and H to O within 1.3.", "film's_making": "The film is modelled by 7 cubic, periodic and stoichiometric cells of 150 atoms, with no surface and no hydrogen of their own. A learned potential cooled each from a melt, at 30 K/ps from 1,900 to 700 K, at no pressure. Most compositions were cooled more slowly, but those like this one then tend to crystallise. 1 more of this film's cells was dropped for beginning to crystallise. r²SCAN relaxed the cells to zero pressure, though a cube keeps a shear stress of about 1 GPa, and aged them: it put a vacancy (neutral, and +2) or a proton at each O, or a hydride beside each metal atom, relaxed, undid that and relaxed again, and kept any form that was over 0.04 eV lower with no O–O or metal–metal bond. A wider search can still find lower ones. A sputtered or ALD film isn't made so, and its structure may differ.", "known_errors": "An initial-state shift can have the wrong sign beside a defect: in our first 450 or so defects, r²SCAN's hole added 0.4 to 1.0 eV at a hydroxyl, and took 0.3 to 1.0 eV from a metal with trapped electrons, 0.2 ± 0.1 from a hydride's metal and 0.1 ± 0.2 from an O beside a vacancy. Beside a charged defect that was alone, with no free carriers, the shifts would be roughly 0.2 eV higher for each positive charge and lower for each negative one, which can be 100% of them, and that isn't added. The few drawn atoms leave the zero of the shifts with a hole unsure by about 0.04 eV, or 8% of a shift of 0.5 eV. In five defects' cells, a cutoff of 600 eV or four k-points moved r²SCAN's shifts by at most 0.01 eV, or 2% of their mean size. Between gases, such shifts were within about 5% of those of PySCF with all electrons, though each metal had only two or three gases. No larger cell was tried, and no second code has repeated a film.", "lab_check": "Against hydroxyls' measured O 1s shifts in eight crystalline hydroxides and oxyhydroxides, r²SCAN's were 14% (0.16 eV) off on average, mostly too small, which passes our bar of 25%. LAK's and HSE06's were 12% off. In amorphous InGaZnO₄, ZnGa₂O₄ and ZnAl₂O₄, seven separations of O 1s from a metal's line, less the same in that metal's own oxide, were 92% (0.23 eV) off in r²SCAN, which misses that bar, though the sources themselves scatter by 0.1 to 0.3 eV. The shifts of metal–metal bonds in GaSe and InSe had the right sign and were 33% too small, but are too few for a test. No shift at a vacancy or a hydride was checked.", "series": "XPS shifts: added H atoms in amorphous Ga–Zn oxide (Ga:Zn = 1:5)", "cell": {"name": "cell 1, site 86", "atoms_with_no_defect": "Ga12 Zn60 O78", "side_Å": 12.43, "film's_density_g/cm³": 5.27}, "charge": "−1", "hydrogen_is": "a hydroxyl", "atoms_within_4_Å_of_the_defect_or_described_below,_by_their_numbers_in_this_cell,_xyz_in_Å": "H 150: 0.00 0.00 0.00; O 128: 0.96 -0.11 -0.09; O 140: -0.70 1.67 -1.58; Zn 35: 1.03 0.90 -1.99; Zn 62: 1.66 1.14 1.34; Zn 54: 1.16 -2.04 0.66; O 86: -0.58 -1.86 1.58; O 119: -2.49 -0.03 0.39; Ga 8: -2.16 -1.80 0.69; Zn 55: -2.41 0.80 -1.49; Ga 0: -0.25 -0.90 3.11; O 120: 1.18 0.29 3.05; O 103: 0.79 2.77 2.01; O 122: 0.46 -0.04 -3.65; Zn 22: -2.98 0.76 2.23; O 137: -0.30 -2.66 -2.73; O 96: -1.58 0.32 3.49; Ga 4: 1.24 -1.78 -3.20; O 100: 3.50 1.35 0.91; O 98: -2.36 -2.97 -0.74; Zn 64: -0.19 1.82 3.41; O 144: 1.10 -3.71 -0.31; O 143: 2.71 1.71 -2.24; O 82: 2.18 -2.28 2.32; Zn 20: 3.52 -1.75 -2.63", "about_this_form": ["Its H is bonded as at charge +1, and metals nearby trap the two further electrons. Except in Ga-rich films with no In, such forms nearly always lie over their site's form at +1 in HSE06, even with the Fermi level at the conduction edge."], "atoms": [{"line": "O 1s of atom 128", "is": "a hydroxyl's O", "neighbours_(and_how_many_O_each_metal_has)": "Zn at 2.02 Å (4 O), Zn at 2.08 Å (4 O), Zn at 2.15 Å (4 O); H at 0.973 Å", "from_the_defect_Å": 0.97, "in_the_perfect_film": "Zn at 1.94 Å (4 O), Zn at 1.99 Å (4 O), Zn at 2.00 Å (4 O), Zn at 2.06 Å (4 O)", "moved_from_there_Å": 0.71, "initial-state_shift_in_r²SCAN_eV": 1.41, "of_which_the_change_from_the_perfect_film_eV": 1.31, "shift_with_the_hole_eV": {"r²SCAN": 1.95, "LAK": 2.09, "HSE06": 2.02}}, {"line": "Ga 2p of atom 4", "is": "a metal with a share of the trapped electrons", "neighbours": "O at 1.84, 1.89 and 1.96 Å; nearest metal Zn at 2.35 Å", "from_the_defect_Å": 3.86, "in_the_perfect_film": "O at 1.78, 1.81, 1.84 and 1.96 Å; nearest metal Zn at 2.68 Å", "moved_from_there_Å": 0.89, "s_electrons_gained_in_r²SCAN": 0.1, "initial-state_shift_in_r²SCAN_eV": -0.35, "of_which_the_change_from_the_perfect_film_eV": -0.89, "shift_with_the_hole_eV": {"r²SCAN": -0.8, "LAK": -0.83, "HSE06": -0.87}}, {"line": "Zn 2p of atom 20", "is": "a metal with a share of the trapped electrons", "neighbours": "O at 1.89, 2.00 and 2.20 Å; nearest metal Ga at 2.35 Å", "from_the_defect_Å": 4.73, "in_the_perfect_film": "O at 1.89, 1.92, 2.02 and 2.13 Å; nearest metal Ga at 2.93 Å", "moved_from_there_Å": 0.61, "s_electrons_gained_in_r²SCAN": 0.08, "initial-state_shift_in_r²SCAN_eV": 0.09, "of_which_the_change_from_the_perfect_film_eV": -0.12, "shift_with_the_hole_eV": {"r²SCAN": -0.42, "LAK": -0.51, "HSE06": -0.54}}], "other_atoms_within_4_Å": {"columns": "the atom (and its neighbours), its distance from the defect in Å, its initial-state shift in r²SCAN, and the change in that from the perfect film, in eV", "rows": ["O 140 (GaZn2) 2.40 -0.12 0.05", "Zn 35 (4 O) 2.41 0.03 0.18", "Zn 62 (4 O) 2.42 0.35 0.19", "Zn 54 (4 O) 2.44 0.37 0.52", "O 86 (Ga2Zn) 2.50 0.35 0.16", "O 119 (GaZn3) 2.52 0.16 0.12", "Ga 8 (4 O) 2.89 0.20 0.20", "Zn 55 (4 O) 2.95 -0.09 0.15", "Ga 0 (4 O) 3.25 0.11 0.08", "O 120 (GaZn3) 3.29 0.29 0.05", "O 103 (Zn4) 3.51 0.64 0.07", "O 122 (GaZn3) 3.68 0.10 -0.47", "Zn 22 (4 O) 3.80 0.16 0.11", "O 137 (GaZn2) 3.83 -0.39 -0.18", "O 96 (GaZn3) 3.84 0.34 0.10", "O 100 (Zn4) 3.86 0.49 0.62", "O 98 (GaZn3) 3.87 0.53 0.05", "Zn 64 (4 O) 3.87 0.69 0.09", "O 144 (Zn4) 3.88 0.15 0.10", "O 143 (Zn3) 3.91 -0.22 0.14", "O 82 (Zn4) 3.92 0.00 0.24"]}, "initial-state_shifts_in_r²SCAN_of_the_cell's_77_O_other_than_a_hydroxyl's": {"mean_change_from_the_perfect_film_of_the_13_within_4_Å_eV": 0.08, "greatest_eV": {"here": 0.64, "at_the_same_sites_in_the_perfect_film": 1.13}, "number_over_+0.8_eV": {"here": 0, "at_the_same_sites_in_the_perfect_film": 1}}, "rough_addition_to_the_shifts_beside_the_defect_if_it_were_alone,_with_no_background_or_free_carriers,_as_a_point_charge_in_the_film's_calculated_static_permittivity_eV": -0.25, "mean_seconds_for_one_hole_on_16_vCPUs,_with_the_last_two_starting_from_r²SCAN's_orbitals": {"the start in PBEsol": 174, "r²SCAN": 216, "LAK": 301, "HSE06": 2064}, "run_times": ["r²SCAN ground state, with core levels and field gradients, in VASP, 2 runs (150 to 151 atoms): 291 to 424 s each on 16 vCPUs (AMD EPYC, Intel Xeon).", "single points with a core hole in r²SCAN, then LAK, then HSE06, in VASP, 3 runs (151 atoms): 2,606 to 2,945 s each on 16 vCPUs (AMD EPYC).", "LAK ground state, with core levels and field gradients, in VASP (151 atoms): 396 s on 16 vCPUs (Intel Xeon).", "HSE06 ground state, with core levels and field gradients, in VASP (151 atoms): 3,425 s on 16 vCPUs (AMD EPYC)."]}